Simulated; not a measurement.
{"formula": "Sr3ZnO4", "space_group": "Cmmm", "property": "large polarons", "method": {"name": "r²SCAN, by Fröhlich's model and Feynman's solution of it, from the band masses, the Born charges and the vibrations at Γ", "program": "dft", "known_error": "In our tests on six simple semiconductors and halides, the electrons' coupling lay within 20% of the value that follows from measurements in five (listed by Devreese, arXiv:cond-mat/0004497) and was half of it in CuCl (whose measured phonon we took from memory), and holes, edges of d or f bands and compounds of Pb, Bi or Po weren't tested."}, "notes": ["The remaining notes are on the crystal's structure and ground state.", "The gap in r²SCAN is typically 20 to 30% too narrow, by our tests."], "caution": "Some of these results are doubtful; see the notes after them.", "structure": {"cell": {"a": 6.946, "b": 10.49, "c": 3.414}, "sites": [["Sr", "2a", 0, 0, 0], ["Sr", "4f", 0.25, 0.25, 0.5], ["Zn", "2b", 0.5, 0, 0], ["O", "4h", 0.2903, 0, 0.5], ["O", "4i", 0, 0.2312, 0]], "relaxed_in": "r²SCAN", "starting_structure": "a guess, made by putting other elements into a known structure and scaling its cell"}, "values": {"electron_frohlich_coupling": null, "electron_polaron_binding_meV": null, "electron_polaron_mass_m_e": null, "hole_frohlich_coupling": null, "hole_polaron_binding_meV": null, "hole_polaron_mass_m_e": null, "mean_longitudinal_polar_phonon_meV": null}, "ground_state": {"method": "r²SCAN", "program": "dft", "energy_above_hull_meV_per_atom": 192, "magnetic_order": "none"}, "notes_on_the_results": {"notes": ["A vibration at Γ is imaginary, at 85i cm⁻¹, so the crystal would distort. That vibration's kinetic energy is 60% Zn, 25% O and 15% Sr. The model can't be solved with that vibration. ε∞, which doesn't depend on the vibrations, is 3.97."]}, "run_times": {"this_property": ["r²SCAN DFPT Γ-point phonons, permittivity and Born charges with their ground state (8 atoms, 120 k-points, further k-points of its own for the field's response): 22 s on 16 vCPUs (AMD EPYC).", "r²SCAN single point with band energies, 4 runs (8 atoms, 80 k-points): from 9 s (bands at 41 k-points) to 11 s (bands at 56 k-points) on 4 vCPUs (AMD EPYC), summing to 40 s.", "Together these used 8.5 vCPU-minutes."]}}